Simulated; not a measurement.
{"formula": "Ni2RhPt", "space_group": "P4/mmm", "property": "optical response and colour of a metal", "method": {"name": "r²SCAN", "program": "dft", "known_error": "In our tests on 21 metals, its reflectance near 633 nm missed the measured one by 4 percentage points in the median, but by 19 to 28 in copper, TiN and AuAl₂, and in an earlier test by 38 in VN."}, "notes": ["The spectrum is that of independent particles, without local fields or spin–orbit coupling. The free electrons' damping isn't calculated, but taken as 0.1 eV. The transitions between bands are smeared by 0.1 eV, and their lifetimes, which would smooth peaks and dips, are left out.", "A reflectance is a flat surface's at normal incidence, and the colour is that of its mirror reflection in daylight. They and ε are means over polarisations. The film is free-standing and has that mean ε, and the sunlight is AM1.5G. The sphere is far smaller than the wavelength, and a value for a range is a mean over photon energy.", "These are the figures of the magnetic order that is given, and can change much with that order. The plasma energy and colour can be far off if the moments are false.", "The lowest plasmon is taken as the first energy at which ε₁ rises through zero with an ε₂ under 2, or under 5 if that zero is sharp. The strongest peak of energy loss can lie far higher. Over 8 eV ε₁ often grazes zero, so the plasmon can be many eV wide, and another zero could have counted. Its energy hasn't been tested against measurement.", "The remaining notes are on the crystal's structure and ground state.", "The magnetic orders were compared without spin–orbit coupling, which is strong on Rh, and can change which is lowest.", "r²SCAN can give a metal moments that are too large, or that the real one lacks, and can choose the wrong order."], "structure": {"cell": {"a": 2.665, "c": 7.206}, "sites": [["Ni", "2g", 0, 0, 0.2449], ["Rh", "1c", 0.5, 0.5, 0], ["Pt", "1d", 0.5, 0.5, 0.5]], "relaxed_in": "r²SCAN", "starting_structure": "a calculated one from the Alexandria database"}, "values": {"unscreened_plasma_energy_of_free_electrons_eV": 6.8, "least_unscreened_plasma_energy_over_polarisations_eV": 6.0, "polarisation_of_plasmon_and_onset": "across c", "lowest_plasmon_eV": 23.04, "interband_onset_eV": null, "reflectance_percent": {"450 nm": 68, "550 nm": 72, "633 nm": 72, "650 nm": 73}, "permittivity_at_633_nm": {"ε1": -18, "ε2": 26}, "interband_ε2": {"0.5 eV": 108, "0.75 eV": 62, "1 eV": 42, "1.25 eV": 39, "1.5 eV": 37, "2 eV": 25, "3 eV": 12, "5 eV": 4.7}, "plasmonic_quality_−ε1/ε2_at_633_nm": 0.7, "colour_CIELAB": {"L*": 88, "a*": 0, "b*": 3, "C*": 3}, "sunlight_absorbed_by_an_opaque_piece_percent": 25, "daylight_through_a_10_nm_film_percent": 16, "width_of_hyperbolic_range_eV": 0.0, "absorption_of_a_small_sphere_in_water_um2_per_um3": {"400 to 700 nm": 12, "700 to 1350 nm": 2.8}, "mean_interband_ε2_from_800_to_2500_nm": 52}, "ground_state": {"method": "r²SCAN", "program": "dft", "energy_above_hull_meV_per_atom": 32, "magnetic_order": "ferromagnetic"}, "notes_on_the_results": {"notes": ["The free electrons' plasma energy is 6.80 eV (7.2 across c and 6.0 along c). The plasmon is given for light polarised across c, where the crystal conducts best. That polarisation's ε₁ first rises through zero at 7.91 eV, but with an ε₂ of 2.6 that is too damped to count as a plasmon. With such a loss a zero counts only if its width is under a fifth of its energy, and this one's width is 3.63 eV. The lowest zero that is sharp, or has little loss, is the plasmon at 23.04 eV.", "For light polarised across c, the ε₂ of the transitions between bands is already over 1 at 0.3 eV, the lowest energy that is looked at, so no onset is given. A clear window, in which it stays under 1 just above the plasmon, is looked for only where the plasmon lies under 5 eV.", "The absorption of a small sphere of it in water has no strong, clear peak between 0.5 and 5 eV, but rises to 113 μm² per μm³ by 5 eV. The sphere's plasmon needs ε₁ near −3.5 and a small ε₂.", "From 7.74 eV to 7.91 eV, ε₁ is negative for one polarisation and positive for another. But to count as hyperbolic it has to be larger in size than ε₂ in both, and no such range is 0.05 eV wide. Within that stretch it comes nearest at 7.82 eV, where ε is −0.13 + 2.6i across c and 0.14 + 2.6i along c."]}, "run_times": {"this_property": ["r²SCAN single point with independent-particle optics (4 atoms, 4,056 k-points, 1,014-point k-mesh for the optics, 76 bands, k·p interpolation between the k-points, spin-polarised): 2.5 min on 4 vCPUs (Intel Xeon)."]}}